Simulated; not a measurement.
{"formula": "ZrCoSb", "space_group": "F-43m", "property": "relaxed structure and ground state", "method": {"name": "LDA", "program": "dft", "in_general": "The crystal is relaxed with density functional theory in a plane-wave PAW code, using LDA, the local density approximation, with spin. DFT starts from a learned potential's guess (PET-MAD or PET-OMat) where that lies near the starting structure, and from the starting structure too where the guess goes far. A few collinear magnetic orders are tried wherever a moment survives, and the relaxation keeps the starting symmetry unless such an order lowers it. All this is at 0 K, for perfectly ordered crystals, without zero-point energy, spin–orbit coupling, a Hubbard U or long-range dispersion forces.", "caveats": ["Its PAW files were made for PBE, and in tests two programs' LDA formation energies typically differed by 0.01 eV per atom, and by 0.02 in oxides."]}, "structure": {"cell": {"a": 5.974}, "sites": [["Zr", "4a", 0, 0, 0], ["Co", "4c", 0.25, 0.25, 0.25], ["Sb", "4b", 0.5, 0.5, 0.5]], "relaxed_in": "LDA", "starting_structure": "a calculated one from the Open Quantum Materials Database", "before_relaxation": {"space_group": "F-43m", "cell": {"a": 6.069}, "sites": [["Zr", "4a", 0, 0, 0], ["Co", "4c", 0.25, 0.25, 0.25], ["Sb", "4b", 0.5, 0.5, 0.5]]}}, "values": {"volume_Å3_per_atom": 17.77, "density_g_per_cm3": 8.47, "formation_energy_eV_per_atom": -0.864, "band_gap_eV": 1.09, "least_direct_gap_eV": 1.79, "magnetic_order": "none"}, "notes_on_the_results": {"notes": ["Relaxed ZrCoSb: space group F-43m, 3 atoms in the primitive cell, 17.77 Å³ per atom, 8.47 g/cm³", "Neighbours: Zr has 4 Co at 2.59 Å and 6 Sb at 2.99 Å. Co has 4 Zr at 2.59 Å and 4 Sb at 2.59 Å. Sb has 4 Co at 2.59 Å and 6 Zr at 2.99 Å.", "Formation energy: −0.864 eV per atom, from ω-Zr (space group P6/mmm; LDA puts this form 15 meV per atom lower than hcp Zr), ferromagnetic hcp Co (space group P6_3/mmc) and rhombohedral Sb (space group R-3m).", "Magnetism: no moments survive from a start with parallel spins.", "Band gap (LDA): 1.09 eV, indirect, from L to X. The least direct gap is 1.79 eV, at a point near k = (1, 0.08, 0). Here k is in the reciprocal axes of the conventional cell."]}, "run_times": {"this_calculation": ["The learned potential PET-OMat, first guess at the structure, which DFT may not use (3 atoms): 7 s on 4 vCPUs (Intel Xeon).", "LDA single point, 2 runs (3 atoms): 2 s (9×9×9 k-mesh) and 4 s (6×6×6 k-mesh, spin-polarised) on 4 vCPUs.", "LDA relaxation (3 atoms, 6×6×6 k-mesh, 3 steps): 4 s on 4 vCPUs (Intel Xeon).", "LDA single point with band energies, 2 runs (3 atoms, 6×6×6 k-mesh): 4 s (bands at 7 k-points) and 5 s (bands at 47 k-points) on 4 vCPUs (Intel Xeon).", "Together these used 1.7 vCPU-minutes."]}}